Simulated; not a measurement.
{"series": "Wet etching by HF, with 4 further water molecules: SiF₃ bound to SiH₃ through a bridge", "what_changes": "the bridge", "about": "These values are gathered from the members' own records, and the series may have further members that aren't given here. A pair of members is compared in the methods that have both. The methods disagree on it if two put it in opposite orders, each by more than any stated margin, and it's otherwise too close to tell if one is within that margin. Signs are counted likewise. A percentage is null where the mean size is within the margin. Agreement between methods doesn't show that they're right.", "quantities": [{"quantity": "the free-energy barrier at 25 °C, in kJ/mol, as the largest rise from the separate reactants, their complex or an intermediate", "methods_and_checks": ["Each cluster is a free molecule, whose name gives the bond that breaks after a dash, or as atoms 1 and 2 of its SMILES, and one step's rate isn't a film's etch rate. The functionals' values are def2-TZVPD single points by PySCF 2.15.1, in SMD water unless another continuum is named, on B3LYP-D4's structures, which a learned potential proposed, and with B3LYP-D4's vibrations. Any CCSD(T) is Psi4 1.11's DLPNO, with MP2's correction to the basis limit and ωB97M-V's solvation. The separate reactants are the cluster alone, and the etchant with its waters, each at 1 mol/L but for water, which is pure. Every method's barrier is along the path whose top is the lowest found by ωB97M-V, though it may start from a minimum beside that path, and every method's highest free energy is on that same path, which needn't be the lowest by the other methods. These calculations missed their check against measurements. ωB97M-V's barriers are 13 kJ/mol (17%) off on average for molecules in water, and order 49 of 53 clearly different pairs rightly, but its differences are about as far off as the measured ones are large. Against films' etch rates it's 27 kJ/mol (30%) off for Si, Ge and their compounds, and 44 (54%) too low for metals' oxides. It orders only 24 of 35 clear pairs of films rightly, and wrongly makes nitride faster than silica in dilute HF, and Ge slower than Si in H₂O₂."], "members": [{"member": "SiF₃–OSiH₃", "note": "Associative.", "ωB97M-V": 26.6, "PBE0-D3(BJ)": 28.4, "r²SCAN-D4": 25.5, "LC-ωPBE-D3(BJ)": 27.9, "CCSD(T)": 30.0, "ωB97M-V in C-PCM": 35.2}, {"member": "SiF₃–NHSiH₃", "note": "Associative.", "ωB97M-V": 45.9, "PBE0-D3(BJ)": 40.8, "r²SCAN-D4": 41.3, "LC-ωPBE-D3(BJ)": 48.9, "CCSD(T)": 46.9, "ωB97M-V in C-PCM": 52.2}, {"member": "SiF₃–N(SiH₃)₂", "note": "Associative. Its record lists a doubt.", "ωB97M-V": 33.9, "PBE0-D3(BJ)": 37.1, "r²SCAN-D4": 32.4, "LC-ωPBE-D3(BJ)": 36.0, "ωB97M-V in C-PCM": 42.5}], "agreement": {"margin": 4.0, "all methods": {"on_each_member's_sign": {"agree": 3, "disagree": 0}, "on_each_pair's_order": {"agree": 2, "disagree": 0, "too_close_to_tell": 1}}, "PBE0-D3(BJ) against ωB97M-V": {"on_each_member's_sign": {"agree": 3, "disagree": 0}, "on_each_pair's_order": {"agree": 2, "disagree": 0, "too_close_to_tell": 1}, "mean_difference": -0.0333, "mean_absolute_difference_as_percent_of_the_mean_size": 9.5, "mean_absolute_difference_in_changes_between_members_as_percent_of_their_mean_size": 43.0}, "r²SCAN-D4 against ωB97M-V": {"on_each_member's_sign": {"agree": 3, "disagree": 0}, "on_each_pair's_order": {"agree": 3, "disagree": 0}, "mean_difference": -2.4, "mean_absolute_difference_as_percent_of_the_mean_size": 6.8, "mean_absolute_difference_in_changes_between_members_as_percent_of_their_mean_size": 18.1}, "LC-ωPBE-D3(BJ) against ωB97M-V": {"on_each_member's_sign": {"agree": 3, "disagree": 0}, "on_each_pair's_order": {"agree": 3, "disagree": 0}, "mean_difference": 2.13, "mean_absolute_difference_as_percent_of_the_mean_size": 6.0, "mean_absolute_difference_in_changes_between_members_as_percent_of_their_mean_size": 8.8}, "ωB97M-V in C-PCM against ωB97M-V": {"on_each_member's_sign": {"agree": 3, "disagree": 0}, "on_each_pair's_order": {"agree": 3, "disagree": 0}, "mean_difference": 7.83, "mean_absolute_difference_as_percent_of_the_mean_size": 22.1, "mean_absolute_difference_in_changes_between_members_as_percent_of_their_mean_size": 11.9}, "CCSD(T) against ωB97M-V": {"on_each_member's_sign": {"agree": 2, "disagree": 0}, "on_each_pair's_order": {"agree": 1, "disagree": 0}, "mean_difference": 2.2, "mean_absolute_difference_as_percent_of_the_mean_size": 6.1, "mean_absolute_difference_in_changes_between_members_as_percent_of_their_mean_size": 12.4}}}, {"quantity": "the path's highest free energy above the separate reactants at 25 °C, in kJ/mol", "methods_and_checks": ["Each cluster is a free molecule, whose name gives the bond that breaks after a dash, or as atoms 1 and 2 of its SMILES, and one step's rate isn't a film's etch rate. The functionals' values are def2-TZVPD single points by PySCF 2.15.1, in SMD water unless another continuum is named, on B3LYP-D4's structures, which a learned potential proposed, and with B3LYP-D4's vibrations. Any CCSD(T) is Psi4 1.11's DLPNO, with MP2's correction to the basis limit and ωB97M-V's solvation. The separate reactants are the cluster alone, and the etchant with its waters, each at 1 mol/L but for water, which is pure. Every method's barrier is along the path whose top is the lowest found by ωB97M-V, though it may start from a minimum beside that path, and every method's highest free energy is on that same path, which needn't be the lowest by the other methods. These calculations missed their check against measurements. ωB97M-V's barriers are 13 kJ/mol (17%) off on average for molecules in water, and order 49 of 53 clearly different pairs rightly, but its differences are about as far off as the measured ones are large. Against films' etch rates it's 27 kJ/mol (30%) off for Si, Ge and their compounds, and 44 (54%) too low for metals' oxides. It orders only 24 of 35 clear pairs of films rightly, and wrongly makes nitride faster than silica in dilute HF, and Ge slower than Si in H₂O₂."], "members": [{"member": "SiF₃–OSiH₃", "ωB97M-V": 25.5, "PBE0-D3(BJ)": 28.4, "r²SCAN-D4": 21.2, "LC-ωPBE-D3(BJ)": 27.2, "CCSD(T)": 30.0, "ωB97M-V in C-PCM": 35.2}, {"member": "SiF₃–NHSiH₃", "ωB97M-V": 29.2, "PBE0-D3(BJ)": 33.3, "r²SCAN-D4": 25.9, "LC-ωPBE-D3(BJ)": 34.1, "CCSD(T)": 36.9, "ωB97M-V in C-PCM": 38.1}, {"member": "SiF₃–N(SiH₃)₂", "ωB97M-V": 33.9, "PBE0-D3(BJ)": 37.1, "r²SCAN-D4": 32.4, "LC-ωPBE-D3(BJ)": 36.0, "ωB97M-V in C-PCM": 42.5}], "agreement": {"margin": 4.0, "all methods": {"on_each_member's_sign": {"agree": 3, "disagree": 0}, "on_each_pair's_order": {"agree": 1, "disagree": 0, "too_close_to_tell": 2}}, "PBE0-D3(BJ) against ωB97M-V": {"on_each_member's_sign": {"agree": 3, "disagree": 0}, "on_each_pair's_order": {"agree": 1, "disagree": 0, "too_close_to_tell": 2}, "mean_difference": 3.4, "mean_absolute_difference_as_percent_of_the_mean_size": 11.5, "mean_absolute_difference_in_changes_between_members_as_percent_of_their_mean_size": 14.3}, "r²SCAN-D4 against ωB97M-V": {"on_each_member's_sign": {"agree": 3, "disagree": 0}, "on_each_pair's_order": {"agree": 2, "disagree": 0, "too_close_to_tell": 1}, "mean_difference": -3.03, "mean_absolute_difference_as_percent_of_the_mean_size": 10.3, "mean_absolute_difference_in_changes_between_members_as_percent_of_their_mean_size": 33.3}, "LC-ωPBE-D3(BJ) against ωB97M-V": {"on_each_member's_sign": {"agree": 3, "disagree": 0}, "on_each_pair's_order": {"agree": 1, "disagree": 0, "too_close_to_tell": 2}, "mean_difference": 2.9, "mean_absolute_difference_as_percent_of_the_mean_size": 9.8, "mean_absolute_difference_in_changes_between_members_as_percent_of_their_mean_size": 38.1}, "ωB97M-V in C-PCM against ωB97M-V": {"on_each_member's_sign": {"agree": 3, "disagree": 0}, "on_each_pair's_order": {"agree": 2, "disagree": 0, "too_close_to_tell": 1}, "mean_difference": 9.07, "mean_absolute_difference_as_percent_of_the_mean_size": 30.7, "mean_absolute_difference_in_changes_between_members_as_percent_of_their_mean_size": 13.1}, "CCSD(T) against ωB97M-V": {"on_each_member's_sign": {"agree": 2, "disagree": 0}, "on_each_pair's_order": {"agree": 0, "disagree": 0, "too_close_to_tell": 1}, "mean_difference": 6.1, "mean_absolute_difference_as_percent_of_the_mean_size": 22.3, "mean_absolute_difference_in_changes_between_members_as_percent_of_their_mean_size": null}}}, {"quantity": "the free energy of the whole reaction with the neutral reagent, between separate molecules with no explicit water at 25 °C, in kJ/mol", "methods_and_checks": ["Each cluster is a free molecule, whose name gives the bond that breaks after a dash, or as atoms 1 and 2 of its SMILES, and one step's rate isn't a film's etch rate. The functionals' values are def2-TZVPD single points by PySCF 2.15.1, in SMD water unless another continuum is named, on B3LYP-D4's structures, which a learned potential proposed, and with B3LYP-D4's vibrations. Any CCSD(T) is Psi4 1.11's DLPNO, with MP2's correction to the basis limit and ωB97M-V's solvation. The separate reactants are the cluster alone, and the etchant with its waters, each at 1 mol/L but for water, which is pure.", "Against eight measured equilibria, ωB97M-V's net reactions are 28 kJ/mol (109%) too favourable for the four in which HF replaces a borate's OH, and 6 (47%) off on average for the rest.", "Against the NBS tables (Wagman et al., J. Phys. Chem. Ref. Data 11, Suppl. 2, 1982), ωB97M-V in SMD hydrates a lone HF 14 kJ/mol (43%) too weakly, and a water 4 kJ/mol (16%) too strongly, which by itself makes the side with HF too high."], "members": [{"member": "SiF₃–OSiH₃", "ωB97M-V": -10.3, "PBE0-D3(BJ)": -9.0, "r²SCAN-D4": -14.7, "LC-ωPBE-D3(BJ)": -5.9, "CCSD(T)": -10.4, "ωB97M-V in C-PCM": -7.1}, {"member": "SiF₃–NHSiH₃", "ωB97M-V": -42.2, "PBE0-D3(BJ)": -39.2, "r²SCAN-D4": -49.1, "LC-ωPBE-D3(BJ)": -36.0, "CCSD(T)": -45.0, "ωB97M-V in C-PCM": -45.2}, {"member": "SiF₃–N(SiH₃)₂", "ωB97M-V": -50.0, "PBE0-D3(BJ)": -47.3, "r²SCAN-D4": -57.0, "LC-ωPBE-D3(BJ)": -43.2, "CCSD(T)": -53.4, "ωB97M-V in C-PCM": -51.4}], "agreement": {"margin": 4.0, "all methods": {"on_each_member's_sign": {"agree": 3, "disagree": 0}, "on_each_pair's_order": {"agree": 3, "disagree": 0}}, "PBE0-D3(BJ) against ωB97M-V": {"on_each_member's_sign": {"agree": 3, "disagree": 0}, "on_each_pair's_order": {"agree": 3, "disagree": 0}, "mean_difference": 2.33, "mean_absolute_difference_as_percent_of_the_mean_size": 6.8, "mean_absolute_difference_in_changes_between_members_as_percent_of_their_mean_size": 4.3}, "r²SCAN-D4 against ωB97M-V": {"on_each_member's_sign": {"agree": 3, "disagree": 0}, "on_each_pair's_order": {"agree": 3, "disagree": 0}, "mean_difference": -6.1, "mean_absolute_difference_as_percent_of_the_mean_size": 17.9, "mean_absolute_difference_in_changes_between_members_as_percent_of_their_mean_size": 6.5}, "LC-ωPBE-D3(BJ) against ωB97M-V": {"on_each_member's_sign": {"agree": 3, "disagree": 0}, "on_each_pair's_order": {"agree": 3, "disagree": 0}, "mean_difference": 5.8, "mean_absolute_difference_as_percent_of_the_mean_size": 17.0, "mean_absolute_difference_in_changes_between_members_as_percent_of_their_mean_size": 6.0}, "CCSD(T) against ωB97M-V": {"on_each_member's_sign": {"agree": 3, "disagree": 0}, "on_each_pair's_order": {"agree": 3, "disagree": 0}, "mean_difference": -2.1, "mean_absolute_difference_as_percent_of_the_mean_size": 6.1, "mean_absolute_difference_in_changes_between_members_as_percent_of_their_mean_size": 8.3}, "ωB97M-V in C-PCM against ωB97M-V": {"on_each_member's_sign": {"agree": 3, "disagree": 0}, "on_each_pair's_order": {"agree": 3, "disagree": 0}, "mean_difference": -0.4, "mean_absolute_difference_as_percent_of_the_mean_size": 7.4, "mean_absolute_difference_in_changes_between_members_as_percent_of_their_mean_size": 15.6}}}]}